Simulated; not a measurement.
{"formula": "CuAlO2", "space_group": "P6_3/mmc", "property": "point defect", "of": {"defect": "Cl on O's site"}, "method": {"name": "HSE06 supercell at one k-point, with the atoms held where r²SCAN left them after a search in PBEsol, and corrected for its size", "program": "VASP 6.6.1, with our DFT code for the band gap and the permittivities, and pydefect 0.10.1 for the correction", "known_error": "Twenty donors' levels were 0.13 eV from measured ones on average, but the eight deeper than 0.1 eV were 0.3 off and the worst 1.2."}, "notes": ["Charges from +1 to −1 were calculated, in a supercell of 96 atoms whose images lie 9.9 Å apart. There, at one mean-value k-point, away from Γ, VASP relaxed eleven defect structures with PBEsol, and then, with r²SCAN, the best at each charge that the defect held. A relaxation stops, often at its first step in the second functional, once it is predicted to gain under 4 meV more in the first or 8 meV in the second, and that gain is counted. One that runs out of steps may have up to 50 meV left. The size correction (after Kumagai and Oba) uses a static permittivity of 6.7 to 10.2 by axis.", "Only the nearest neighbours are listed, so longer bonds may be left out.", "The remaining notes are on the crystal's structure and ground state.", "r²SCAN puts Cu's and Ag's filled d levels too high, so such a compound's gap is typically 0.8 to 1.5 eV too narrow, and can close."], "caution": "Some of these results are doubtful; see the notes after them.", "values": {"host_band_gap_eV": 3.49, "stable_charges": [1, 0], "further_charges_may_be_stable": true, "transition_levels": [{"charges": "+1/0", "above_valence_band_eV": null, "below_conduction_band_eV": null}]}, "structure": {"cell": {"a": 2.845, "c": 11.295}, "sites": [["Cu", "2c", "1/3", "2/3", 0.25], ["Al", "2a", 0, 0, 0], ["O", "4f", "1/3", "2/3", 0.0853]], "relaxed_in": "r²SCAN", "starting_structure": "a measured one from the Crystallography Open Database"}, "ground_state": {"method": "r²SCAN", "program": "our DFT code", "energy_above_hull_meV_per_atom": 0, "magnetic_order": "none"}, "notes_on_the_results": {"notes": ["VASP then ran HSE06 on two of the defect's structures and on the perfect cell, with the atoms held. Those are the states that were stable in r²SCAN or might become so, and the hybrid hasn't tested any other charge. The valence-band top is the perfect cell's highest level, moved by r²SCAN's step from its k-point to the true top, and the gap of 3.5 eV is HSE06's by our DFT code.", "A carrier is widely spread in the hybrid. In so small a cell its exchange with itself and the size correction then make its level too deep, so that isn't settled.", "As the Fermi level rises through the gap, the defect's charge goes from +1 to 0. (+1/0) isn't settled, and came out 3.33 eV above the valence-band top and 0.16 eV below the conduction-band bottom. No negative state was found to be stable in the gap.", "Counting from the valence-band top, the study from r²SCAN's energies, in the same gap, has (+1/0) not settled.", "At a charge of +1, it has 1 Cu at 2.04 Å and 3 Al at 2.32 to 2.39 Å, where O had 1 Cu at 1.86 Å and 3 Al at 1.90 Å, and lies 0.5 Å off the site, and one Cu atom has moved 0.9 Å away from the defect's site. At a charge of 0, with one unpaired electron and 45% of the atoms' spin on three Cu, it has 1 Cu at 2.08 Å and 3 Al at 2.31 to 2.40 Å, where O had 1 Cu at 1.86 Å and 3 Al at 1.90 Å, and lies 0.5 Å off the site, and one Cu atom has moved 1.0 Å off its site.", "At a charge of 0, HSE06 leaves a force of 0.7 eV/Å, net of any in the perfect cell, on an atom, so that state might gain up to some tenths of an eV by relaxing. At a charge of 0 a carrier has a wide orbital, which in so small a cell gains up to 0.14 eV too much by exchange with itself, so it may be bound that much less. At a charge of 0 the structure wasn't relaxed in the hybrid, and may spread the electron too far in so polar a crystal, so its level may be deeper.", "At a charge of −1 the extra electrons spread widely from each of the search's usual starting structures that settled in PBEsol, whose conduction band lies too low. So four distorted starting structures were relaxed again at a k-point where that band lies 0.59 eV higher. None gave a settled structure with those electrons localised in the gap. A DX centre isn't ruled out.", "HSE06 often makes so wide a gap too narrow, by a few tenths of an eV or, in the widest, by over 2 eV, so levels may lie further from one edge or both than is given, and one just inside the true gap may be missed."]}, "run_times": {"this_property": ["Our DFT code, r²SCAN single point (8 atoms, 128 k-points): 3 s on 4 vCPUs (AMD EPYC 9R45).", "Our DFT code, HSE06 single point with band energies (8 atoms, 128 k-points, bands at 4 k-points): 19 s on 16 vCPUs (Intel Xeon).", "Our DFT code, r²SCAN single point with band energies (8 atoms, 300 k-points, bands at 4 k-points): 5 s on 4 vCPUs (Intel Xeon 6975P-C).", "Our DFT code, r²SCAN DFPT Γ-point phonons, permittivity and Born charges with their ground state (8 atoms, 300 k-points, further k-points of its own for the field's response): 28 s on 4 vCPUs (AMD EPYC 9R45).", "pydefect, finite-size charge corrections, 13 runs: 2 to 4 s each on 4 vCPUs, summing to 32 s.", "Its runs, timed or not, include those on the perfect crystal, and the semilocal search for the defect's structures."]}}